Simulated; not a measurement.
{"material": "amorphous SiO₂/largely crystalline HfO₂ with an oxide layer of 75% U and 25% Te", "family": "dipole layers between amorphous silica and largely crystalline hafnia", "design": {"dopant": "Te", "codopant": "U", "share": 75}, "added_cations_1e14_per_cm2": {"Te": 1.81, "U": 5.44}, "method": "Learned potentials made this structure. NEP89 quenched the two films, and PET-MAD relaxed them, and then, with every mass set to 25 u, melted the middle of the stack at 5000 K, held it at 3200 K for 4.5 ps, cooled it to 1400 K in 9 ps and then to 100 K, and relaxed it. r²SCAN at 500 eV (PAW, Γ point, dipole correction) then relaxed it for up to 12 steps, towards 0.12 eV/Å. Atoms tagged 0 stayed where the potentials put them, and those tagged 2 moved as one body. The undoped stacks' and crystalline oxides' values were calculated beforehand in the DFT code, with the same PAW files. A threshold shift is the vacuum step of a blank, which is the same stack with a layer of HfO₂, less this stack's.", "check_against_measurements": "This method missed its check: for six elements, differences between mean shifts were 0.32 V off, where 0.25 was allowed and predicting no change gives 0.44. That supports a large change's direction, and not its size. The other quantities are unchecked. No measured shift was compared for Te. No measured shift was compared for U.", "limits": "There is no silicon channel, gate metal or fixed charge, and the layer was put at the interface by hand. The potentials have no explicit long-range electrostatics. PET-MAD's energies favour large dipoles more than r²SCAN's do, so it probably exaggerates differences between layers. The slab's free faces can set its gap. The melt's height is fixed by an assumed volume for each oxide, which the added thickness mostly repeats.", "note": "This is one small glass. Its step scatters from glass to glass by 0.6 to 1.2 V, depending on the layer, so only the mean of many is a prediction. A state's shares are as the DFT code divides it among the atoms, and another division would give other shares.", "zero_of_the_shifts": "The blank only adds HfO₂ to HfO₂, which should shift nothing, yet its vacuum step lies 0.26 ± 0.05 V from that of the stack with no layer, for an unknown cause. So the zero of these shifts is unsure by about that much, and those from the blank were mostly more negative than the measured ones.", "threshold_shift_of_all_cells_V": {"mean": -0.305, "standard_error": 0.071, "cells": 121, "mean_from_the_stack_with_no_layer": -0.029}, "r2SCAN": {"vacuum_step_hafnia_less_silica_eV": -1.887, "slab_gap_eV": 1.362, "highest_filled_state_shares": {"O": 0.76, "Si": 0.0, "Hf": 0.06, "U": 0.01, "Te": 0.17}, "lowest_empty_state_shares": {"O": 0.09, "Si": 0.0, "Hf": 0.0, "U": 0.91, "Te": 0.0}, "threshold_shift_V": -0.009, "largest_force_left_eV_per_angstrom": 0.118, "dopants": {"Te": {"effective_coordination_number": 3.32, "oxygen_bond_angstrom": 1.933, "share_of_its_oxygens_on_Si": 0.14, "share_of_its_oxygens_on_Hf": 0.71}, "U": {"effective_coordination_number": 4.0, "oxygen_bond_angstrom": 1.968, "share_of_its_oxygens_on_Si": 0.28, "share_of_its_oxygens_on_Hf": 0.36}}, "Si_O_Si_bridges": 42, "oxygens_on_one_Si": 12, "O_O_bonds": 0}, "structure_from_the_learned_potentials": {"cell_angstrom": [10.5, 10.5, 31.0], "elements": "O O O O Si Si O Si Si Si Si O O Si O O O O Si O O O Si O O O Si Si O Si Si Si Si O O O O Si O O O Si O Si O O O O Si O O O O O O Si Si O Si O O O O O Si O O O O Si O O Hf O O O O O O O O O O O O O O Hf O Hf O Hf O O Hf O O O O O Hf Hf O Hf O O O O O Hf O Hf Hf Hf O Hf O Hf O Hf O O O O O O Hf Hf Hf O Hf O O O Hf Hf Hf O O O O Hf Hf O U O O O U O O O O O O O O O O Te U O O O Te O O O U O U O U O", "tags": "111001101011111101001001001001000101011101111011100000110100111010100101112111121122211222112212121121212222222112221212121211122212112121121112111111111111111111111111111111", "positions_angstrom": [[1.538, 2.956, 10.686], [2.982, 7.09, 12.81], [5.202, 7.849, 11.746], [1.158, 9.436, 7.547], [10.282, 9.322, 8.354], [7.84, 2.26, 14.628], [7.715, 2.39, 13.03], [3.871, 9.848, 6.862], [2.753, 5.558, 12.432], [7.702, 5.45, 6.813], [3.812, 0.239, 9.717], [6.527, 5.923, 10.89], [1.489, 5.408, 11.435], [5.526, 8.66, 13.141], [4.725, 2.989, 13.786], [0.216, 4.756, 15.024], [6.388, 6.367, 6.614], [1.411, 9.134, 12.02], [8.786, 3.986, 9.206], [4.925, 8.612, 6.692], [10.271, 4.586, 9.496], [4.45, 1.598, 9.183], [5.206, 7.167, 7.375], [0.188, 0.884, 11.68], [5.641, 7.363, 8.94], [8.546, 9.056, 5.774], [6.161, 7.469, 10.475], [4.771, 2.083, 7.67], [7.656, 3.997, 6.079], [1.243, 4.456, 10.136], [1.164, 9.407, 5.936], [3.706, 4.853, 8.27], [9.131, 0.048, 6.177], [4.882, 4.719, 9.353], [3.899, 6.18, 7.334], [8.344, 3.423, 10.632], [9.299, 10.493, 7.806], [7.327, 2.507, 11.472], [9.3, 9.12, 12.406], [8.185, 2.191, 21.904], [9.624, 7.906, 7.893], [10.473, 9.754, 11.518], [8.649, 6.215, 12.74], [6.533, 10.138, 11.107], [7.188, 8.766, 10.469], [0.422, 7.996, 5.528], [2.47, 0.548, 10.506], [5.932, 3.298, 11.32], [5.396, 4.746, 10.873], [3.931, 3.467, 7.438], [6.352, 2.299, 7.538], [4.395, 0.877, 6.627], [0.125, 0.099, 5.47], [2.744, 9.601, 5.677], [8.924, 8.743, 15.377], [1.676, 1.551, 11.499], [9.46, 7.758, 6.258], [2.528, 4.833, 13.855], [7.792, 2.586, 6.884], [8.871, 6.288, 6.037], [0.142, 2.882, 20.867], [4.998, 10.143, 10.591], [6.542, 7.805, 14.052], [8.246, 1.367, 5.894], [9.392, 4.691, 15.996], [8.867, 2.793, 8.095], [2.483, 1.614, 12.907], [2.251, 5.004, 8.969], [7.91, 5.144, 8.419], [1.781, 4.468, 15.205], [3.472, 9.816, 8.45], [10.386, 9.406, 9.938], [7.059, 0.74, 20.988], [8.81, 7.292, 19.51], [1.414, 9.54, 25.527], [4.793, 7.447, 17.518], [8.377, 6.057, 21.883], [0.286, 9.199, 21.575], [9.96, 4.09, 17.39], [6.657, 6.042, 25.53], [1.577, 0.615, 20.558], [2.132, 6.285, 19.14], [1.729, 7.79, 23.71], [9.472, 9.545, 25.477], [9.468, 6.049, 25.485], [6.217, 7.768, 19.803], [8.39, 3.645, 15.249], [5.509, 0.792, 25.098], [4.259, 4.299, 23.517], [8.101, 6.045, 24.008], [5.838, 6.137, 21.675], [4.794, 7.82, 21.488], [4.259, 0.792, 23.512], [6.985, 4.294, 23.714], [9.966, 4.653, 21.506], [6.984, 0.793, 23.714], [7.611, 8.798, 17.686], [4.215, 6.052, 25.475], [3.093, 6.522, 21.796], [2.358, 5.032, 16.669], [5.513, 4.294, 25.102], [3.684, 0.681, 21.215], [6.983, 7.794, 23.716], [7.084, 5.906, 20.184], [1.732, 0.792, 23.71], [9.511, 0.794, 23.524], [9.471, 2.543, 25.479], [6.658, 9.544, 25.53], [1.73, 4.296, 23.704], [2.847, 9.541, 23.994], [4.216, 9.545, 25.467], [10.27, 0.86, 21.457], [1.748, 10.496, 18.638], [0.266, 0.792, 25.105], [9.51, 4.296, 23.525], [5.509, 7.793, 25.102], [2.97, 0.441, 15.506], [0.267, 4.292, 25.106], [2.173, 2.919, 15.53], [0.264, 7.791, 25.108], [8.174, 9.633, 21.825], [1.413, 6.038, 25.528], [5.446, 9.917, 21.334], [1.414, 2.546, 25.521], [8.692, 6.165, 16.055], [3.707, 0.456, 19.198], [6.158, 1.624, 17.389], [2.85, 6.043, 23.997], [8.099, 9.544, 24.006], [4.216, 2.544, 25.466], [9.524, 2.821, 18.898], [6.658, 2.543, 25.526], [5.392, 2.057, 20.941], [7.882, 2.406, 17.932], [8.101, 2.543, 24.004], [1.849, 7.853, 20.874], [2.848, 2.545, 23.992], [2.98, 9.335, 21.927], [9.143, 0.865, 19.864], [9.512, 7.79, 23.524], [6.475, 0.383, 19.053], [2.683, 3.223, 17.663], [9.293, 7.942, 21.384], [4.258, 7.792, 23.514], [8.738, 7.563, 13.896], [0.472, 7.458, 14.002], [8.787, 4.457, 19.906], [4.14, 9.293, 13.749], [2.089, 8.567, 13.838], [0.346, 7.203, 17.026], [2.957, 9.26, 17.538], [8.868, 1.008, 14.966], [1.154, 1.99, 18.138], [6.482, 1.799, 15.381], [0.992, 8.664, 19.116], [10.496, 10.232, 17.17], [6.391, 10.008, 12.719], [3.368, 3.619, 19.428], [5.938, 4.413, 19.603], [4.522, 3.846, 20.941], [5.265, 9.131, 18.422], [2.693, 7.55, 15.667], [3.068, 2.506, 21.889], [0.365, 6.441, 21.304], [0.141, 0.905, 15.661], [7.286, 1.028, 10.791], [4.108, 5.012, 11.791], [0.689, 10.083, 14.491], [9.258, 8.044, 17.473], [5.43, 10.294, 16.833], [2.559, 7.22, 17.582], [3.673, 8.19, 19.795], [3.902, 1.66, 14.583], [4.387, 2.505, 16.984]]}, "structure_after_r2SCAN": {"cell_angstrom": [10.5, 10.5, 31.0], "elements": "O O O O Si Si O Si Si Si Si O O Si O O O O Si O O O Si O O O Si Si O Si Si Si Si O O O O Si O O O Si O Si O O O O Si O O O O O O Si Si O Si O O O O O Si O O O O Si O O Hf O O O O O O O O O O O O O O Hf O Hf O Hf O O Hf O O O O O Hf Hf O Hf O O O O O Hf O Hf Hf Hf O Hf O Hf O Hf O O O O O O Hf Hf Hf O Hf O O O Hf Hf Hf O O O O Hf Hf O U O O O U O O O O O O O O O O Te U O O O Te O O O U O U O U O", "tags": "111001101011111101001001001001000101011101111011100000110100111010100101112111121122211222112212121121212222222112221212121211122212112121121112111111111111111111111111111111", "positions_angstrom": [[1.527, 2.935, 10.636], [2.894, 7.075, 12.869], [5.074, 7.848, 11.7], [1.158, 9.436, 7.547], [10.282, 9.322, 8.354], [7.698, 2.242, 14.654], [7.643, 2.39, 13.056], [3.871, 9.848, 6.862], [2.694, 5.536, 12.466], [7.702, 5.45, 6.813], [3.819, 0.236, 9.713], [6.465, 5.913, 10.942], [1.462, 5.378, 11.436], [5.409, 8.621, 13.113], [4.544, 3.018, 13.885], [0.057, 4.764, 15.066], [6.388, 6.367, 6.614], [1.356, 9.123, 12.067], [8.786, 3.986, 9.206], [4.925, 8.612, 6.692], [10.26, 4.584, 9.509], [4.45, 1.598, 9.183], [5.206, 7.167, 7.375], [0.152, 0.87, 11.64], [5.641, 7.363, 8.94], [8.546, 9.056, 5.774], [6.104, 7.448, 10.486], [4.771, 2.083, 7.67], [7.656, 3.997, 6.079], [1.239, 4.45, 10.119], [1.164, 9.407, 5.936], [3.706, 4.853, 8.27], [9.131, 0.048, 6.177], [4.844, 4.716, 9.393], [3.899, 6.18, 7.334], [8.306, 3.41, 10.625], [9.299, 10.493, 7.806], [7.293, 2.496, 11.479], [9.231, 9.124, 12.385], [7.897, 2.225, 21.94], [9.624, 7.906, 7.893], [10.428, 9.743, 11.512], [8.607, 6.249, 12.686], [6.522, 10.109, 11.139], [7.162, 8.715, 10.535], [0.422, 7.996, 5.528], [2.488, 0.525, 10.534], [5.886, 3.272, 11.342], [5.342, 4.728, 10.916], [3.931, 3.467, 7.438], [6.352, 2.299, 7.538], [4.395, 0.877, 6.627], [0.125, 0.099, 5.47], [2.744, 9.601, 5.677], [8.755, 8.716, 15.372], [1.635, 1.539, 11.454], [9.46, 7.758, 6.258], [2.387, 4.833, 13.885], [7.792, 2.586, 6.884], [8.871, 6.288, 6.037], [-0.144, 2.912, 20.929], [5.008, 10.145, 10.582], [6.425, 7.722, 13.986], [8.246, 1.367, 5.894], [9.23, 4.676, 16.026], [8.867, 2.793, 8.095], [2.386, 1.634, 12.895], [2.251, 5.004, 8.969], [7.91, 5.144, 8.419], [1.628, 4.475, 15.226], [3.472, 9.816, 8.45], [10.381, 9.374, 9.942], [6.788, 0.78, 21.024], [8.556, 7.335, 19.524], [1.131, 9.587, 25.577], [4.586, 7.466, 17.577], [8.107, 6.096, 21.924], [0.009, 9.22, 21.612], [9.77, 4.08, 17.433], [6.373, 6.088, 25.58], [1.297, 0.646, 20.603], [1.91, 6.218, 19.163], [1.445, 7.836, 23.76], [9.188, 9.592, 25.528], [9.185, 6.096, 25.535], [5.995, 7.852, 19.876], [8.231, 3.628, 15.288], [5.226, 0.839, 25.149], [3.976, 4.346, 23.567], [7.818, 6.092, 24.058], [5.584, 6.188, 21.715], [4.537, 7.864, 21.551], [3.975, 0.839, 23.562], [6.701, 4.341, 23.764], [9.69, 4.687, 21.559], [6.7, 0.84, 23.764], [7.351, 8.687, 17.62], [3.931, 6.099, 25.525], [2.83, 6.552, 21.868], [2.194, 5.033, 16.698], [5.229, 4.34, 25.152], [3.396, 0.719, 21.27], [6.699, 7.841, 23.767], [6.82, 5.948, 20.227], [1.448, 0.839, 23.76], [9.228, 0.84, 23.574], [9.187, 2.59, 25.529], [6.374, 9.591, 25.58], [1.446, 4.343, 23.754], [2.563, 9.588, 24.044], [3.932, 9.591, 25.517], [9.985, 0.879, 21.512], [1.49, 10.5, 18.705], [-0.017, 0.838, 25.155], [9.227, 4.343, 23.575], [5.225, 7.84, 25.153], [2.759, 0.389, 15.461], [-0.016, 4.339, 25.156], [2.0, 2.912, 15.539], [-0.019, 7.837, 25.158], [7.914, 9.688, 21.867], [1.13, 6.085, 25.578], [5.18, 9.961, 21.379], [1.13, 2.592, 25.571], [8.513, 6.15, 16.092], [3.444, 0.446, 19.25], [5.962, 1.616, 17.378], [2.566, 6.09, 24.047], [7.816, 9.59, 24.056], [3.933, 2.591, 25.516], [9.267, 2.858, 18.956], [6.374, 2.59, 25.576], [5.112, 2.088, 20.94], [7.613, 2.459, 18.02], [7.818, 2.59, 24.055], [1.58, 7.865, 20.964], [2.565, 2.592, 24.042], [2.708, 9.369, 21.971], [8.884, 0.892, 19.904], [9.228, 7.837, 23.574], [6.234, 0.371, 19.064], [2.47, 3.205, 17.68], [9.007, 7.986, 21.429], [3.975, 7.839, 23.564], [8.616, 7.577, 13.854], [0.38, 7.44, 14.0], [8.53, 4.501, 19.942], [4.042, 9.261, 13.765], [1.98, 8.55, 13.898], [0.135, 7.193, 17.077], [2.734, 9.253, 17.574], [8.7, 0.988, 15.04], [0.947, 1.972, 18.153], [6.325, 1.783, 15.393], [0.794, 8.638, 19.17], [10.291, 10.175, 17.188], [6.311, 9.961, 12.744], [3.128, 3.606, 19.452], [5.669, 4.458, 19.652], [4.258, 3.868, 20.958], [5.021, 9.158, 18.47], [2.46, 7.512, 15.711], [2.799, 2.548, 21.932], [0.082, 6.475, 21.352], [-0.023, 0.849, 15.685], [7.293, 0.995, 10.847], [4.063, 4.986, 11.858], [0.484, 10.052, 14.488], [9.021, 8.001, 17.461], [5.214, 10.265, 16.841], [2.336, 7.231, 17.665], [3.416, 8.169, 19.859], [3.717, 1.648, 14.594], [4.178, 2.456, 17.016]]}, "run_times": ["melt and quench of 2 cells with the learned potential PET-MAD, 64 runs (174 atoms): 2,227 to 6,177 s each on 4 vCPUs (AMD EPYC, Intel Xeon).", "r²SCAN relaxation, 127 runs (174 atoms): 573 to 6,241 s each on 16 vCPUs (AMD EPYC, Intel Xeon).", "HSE06 single point, 4 runs (174 atoms): 844 to 1,177 s each on 16 vCPUs (AMD EPYC)."]}